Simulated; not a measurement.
{"formula": "MoRu7", "space_group": "P-6m2", "property": "surface energy and work function", "of": {"face": "(1 0 -1 1)", "terminations": ["2 Ru, with 2 Ru at 1.07 Å and MoRu at 1.61 Å beneath it as cut", "2 Ru, with MoRu at 1.04 Å beneath it as cut"]}, "method": {"name": "r²SCAN on a slab", "program": "dft", "known_error": "In our r²SCAN tests, work functions were 0.2 eV too low on average and up to 0.7 (37 faces of 16 crystals), and five elements' mean surface energies within 21% of measurement; compounds' are untested."}, "notes": ["The surface stress is rough: in our test on one face of a metal, it went from 0.8 to 1.9 N/m with the mesh and the thickness.", "The cut breaks 43.3 Ru–Ru (2.64 to 2.76 Å) and 14.4 Mo–Ru (2.67 to 2.72 Å) bonds per nm², for the two new faces together.", "The slab's two sides differ, so its energy and stress are their means, and any pair of numbers is in the order of the terminations.", "The slab is bare and stoichiometric. A learned potential (PET-OMat) chose its cut and starting positions, from which r²SCAN relaxed it, with its middle held. A reconstruction may have been missed, and no other thickness was tried."], "values": {"mean_surface_energy_J_per_m2": 3.28, "work_function_eV": [4.53, 4.51], "mean_tensile_surface_stress_averaged_over_directions_N_per_m": 3.7, "outer_atoms_move_out_from_slab_middle_A": [{"Ru": -0.15}, {"Ru": -0.14}]}, "structure": {"cell": {"a": 5.436, "c": 4.293}, "sites": [["Mo", "1a", 0, 0, 0], ["Ru", "1d", "1/3", "2/3", 0.5], ["Ru", "3j", 0.497, 0.503, 0], ["Ru", "3k", 0.8311, 0.1689, 0.5]], "relaxed_in": "r²SCAN", "starting_structure": "an ordered model of a disordered alloy, made by putting other elements into a structure from the Materials Project or the Crystallography Open Database and relaxing it with the learned potential PET-OMat", "slab": {"atoms": 32, "thickness_A": 12.7, "surface_cell": {"a": 5.44, "b": 6.93, "gamma": 66.9}}}, "ground_state": {"method": "r²SCAN", "program": "dft", "energy_above_hull_meV_per_atom": 0, "magnetic_order": "none"}, "notes_on_the_results": {"notes": ["Another cut of this face gives 3.29 J/m², as the mean of its two sides."]}, "run_times": {"this_property": ["The learned potential PET-OMat, first guess at the structure, which DFT may not use (8 atoms): 7 s on 4 vCPUs (AMD EPYC).", "The learned potential PET-OMat, screening and relaxations of candidate slabs, 3 runs (at most 112 atoms): from 37 s (1 face) to 1.8 min (12 faces) on 16 vCPUs (AMD EPYC), summing to 3.1 min.", "r²SCAN relaxation in a fixed cell, 4 runs (cell with vacuum): from 19 s (24 atoms, 49 k-points, 6 steps) to 66 s (32 atoms, 49 k-points, 6 steps) on 16 vCPUs (AMD EPYC), summing to 2.9 min.", "r²SCAN single point, 4 runs (cell with vacuum): from 21 s (24 atoms, 100 k-points) to 64 s (32 atoms, 100 k-points) on 16 vCPUs (AMD EPYC), summing to 2.9 min.", "r²SCAN single point, 3 runs (8 atoms): from 24 s (1,600 k-points) to 91 s (2,100 k-points) on 4 vCPUs (AMD EPYC), summing to 3.3 min.", "Together these used 2.6 vCPU-hours.", "These runs were for 4 cuts of its faces together."]}}